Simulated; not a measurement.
{"formula": "Tl2UO2(TeO3)2", "space_group": "P2_1/c", "property": "refractive index and optical absorption", "method": {"name": "r²SCAN+rVV10 by independent particles, moved to HSE06's gap, without excitons, local fields, phonons or spin–orbit coupling", "program": "dft", "known_error": "In our tests on 54 crystals with direct gaps over 1.2 eV, it missed the refractive index measured below the gap by 3% on average, while Abbe numbers were about a quarter too high, and absorption near the edge was often only half the measured."}, "notes": ["The onsets share the error of HSE06's gap.", "Coordinates of k are in the reciprocal axes of the conventional cell.", "The remaining notes are on the crystal's structure and ground state.", "Where empty 5f levels set the gap, that in r²SCAN+rVV10 can be far narrower than a hybrid functional's, and we haven't tested it against measurement.", "With spin–orbit coupling a gap in r²SCAN+rVV10 is usually too narrow, so it needn't be nearer the real one than the gap without."], "caution": "Some of these results are doubtful; see the notes after them.", "structure": {"cell": {"a": 5.454, "b": 8.146, "c": 21.181, "beta": 102.82}, "sites": [["Tl", "4e", 0.0789, 0.1718, 0.3523], ["Tl", "4e", 0.2809, 0.6069, 0.5512], ["U", "4e", 0.1027, 0.6792, 0.357], ["Te", "4e", 0.3185, 0.0696, 0.5514], ["Te", "4e", 0.4869, 0.5778, 0.7353], ["O", "4e", 0.0702, 0.1712, 0.7023], ["O", "4e", 0.121, 0.2499, 0.0694], ["O", "4e", 0.1717, 0.5114, 0.6814], ["O", "4e", 0.2768, 0.5335, 0.4178], ["O", "4e", 0.3267, 0.6025, 0.2865], ["O", "4e", 0.3843, 0.62, 0.888], ["O", "4e", 0.3976, 0.156, 0.4772], ["O", "4e", 0.4617, 0.2315, 0.8247]], "relaxed_in": "r²SCAN+rVV10", "starting_structure": "a measured one from the Crystallography Open Database"}, "values": {"refractive_index_at_long_wavelengths": 2.11, "electronic_permittivity": 4.44, "refractive_index_at_589_nm": 2.18, "refractive_index_at_589_nm_by_polarisation": {"at 5° from c": 2.14, "along b": 2.17, "nearly perpendicular to the bc plane": 2.21}, "birefringence_at_long_wavelengths": 0.059, "birefringence_at_589_nm": 0.068, "abbe_number": 22, "onset_of_direct_absorption_at_1_per_μm_eV": 3.4, "onset_above_band_gap_eV": 0.11, "onset_of_direct_absorption_at_10_per_μm_eV": 4.14, "direct_absorption_at_589_nm_per_μm": 0, "efficiency_of_an_ideal_solar_cell_0.5_μm_thick_by_direct_absorption_percent": 1.5}, "ground_state": {"method": "r²SCAN+rVV10", "program": "dft", "energy_above_hull_meV_per_atom": 0, "magnetic_order": "none"}, "notes_on_the_results": {"notes": ["Every transition is moved up by 1.37 eV, which makes the least direct gap 3.28 eV, as in HSE06. That is also its band gap.", "The transition across r²SCAN+rVV10's least direct gap, at the zone-boundary point k = (0.5, 0, 0), is forbidden or nearly so: its Kane energy 2|p|²/m is under 0.01 eV. The first transition at that point whose mean Kane energy is 1 eV or more lies 2.18 eV higher.", "Some polarisation reaches 1 per μm at 3.37 eV, and at 3.66 eV all of them do, a spread of 0.29 eV. The first polarisation lies at 34° from c and the last at 21° from a, 22° apart. In between, the strongest absorption falls back to 1.1 per μm, at 3.48 eV.", "Up to 10 eV, the mean ε₂, smoothed by 0.1 eV, has a peak of 5.6 at 7.5 eV.", "Local fields would lower the index and the absorption most for light polarised perpendicular to its chains. With an empty 5f shell, the real absorption can begin far under HSE06's gap. UO₃'s begins about 1 eV under it (Wei et al., Chem. Sci. 16, 6744, 2025), and uranyl salts absorb from 2.5 eV (Skrodzki et al., Sci. Rep. 8, 11629, 2018), though our HSE06 gives UO₂F₂ a gap of 5.0 eV. If p, d or f levels of Tl, uranium and Te form a band edge, spin–orbit coupling mixes them, which can brighten a weak or forbidden transition, though not one that parity forbids, and can shrink the spread between polarisations. r²SCAN+rVV10 misplaces the f levels of uranium, so the transitions from or to them are unreliable.", "Spin–orbit coupling, which is left out, narrows the least direct gap by 0.20 eV, and may move the onsets by as much.", "A uranyl group also absorbs light from about 2.5 eV (Skrodzki et al., 2018, Sci. Rep. 8, 11629), by an excitation within the group, which a band gap leaves out.", "The remaining notes are on the crystal's structure and ground state.", "The ground state's band edges weren't searched for again with spin–orbit coupling, so its gap with that may be too wide."]}, "run_times": {"this_property": ["HSE06 single point with band energies (52 atoms, 8 k-points, bands at 4 k-points): 4.6 min on 32 vCPUs (AMD EPYC).", "r²SCAN+rVV10 single point with independent-particle optics (52 atoms, 20 k-points, 470 bands, k·p interpolation between the k-points): 3.0 min on 16 vCPUs (Intel Xeon).", "r²SCAN+rVV10 single point with independent-particle optics (52 atoms, 20 k-points, 1 k-point for the optics, 127 empty bands): 91 s on 16 vCPUs (Intel Xeon).", "Together these used 3.6 vCPU-hours."]}}